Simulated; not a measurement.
{"formula": "Ca3Al2N4", "space_group": "P2_12_12_1", "property": "effective masses", "method": {"name": "r²SCAN without spin–orbit coupling or phonons, as the bare bands' conductivity masses, averaged over each edge's carriers at 300 K", "program": "The DFT code and BoltzTraP2 26.3.1", "known_error": "We have no test on bands as narrow as its holes', whose masses depend strongly on the functional, and whose real carriers often hop as small polarons, while in our tests the electrons' masses of 12 semiconductors were 8% off HSE06's."}, "notes": ["A carrier's mass is the harmonic mean over directions.", "The distance to the next band is the least at one k-point, among the states within 0.1 eV of the edge.", "Coordinates of k are in the reciprocal axes of the conventional cell.", "The remaining notes are on the crystal's structure and ground state.", "The gap in r²SCAN is typically 20 to 30% too narrow, by our tests."], "structure": {"cell": {"a": 5.809, "b": 10.668, "c": 15.826}, "sites": [["Ca", "4a", 0.0022, 0.0105, 0.4265], ["Ca", "4a", 0.0327, 0.5093, 0.6799], ["Ca", "4a", 0.0368, 0.9719, 0.2038], ["Ca", "4a", 0.2077, 0.7586, 0.5617], ["Ca", "4a", 0.222, 0.7326, 0.9412], ["Ca", "4a", 0.2394, 0.7361, 0.3332], ["Al", "4a", 0.0074, 0.0183, 0.6309], ["Al", "4a", 0.0137, 0.9911, 0.0069], ["Al", "4a", 0.2368, 0.2436, 0.6283], ["Al", "4a", 0.2447, 0.7503, 0.7486], ["N", "4a", 0.0194, 0.1664, 0.7035], ["N", "4a", 0.0226, 0.2081, 0.328], ["N", "4a", 0.1186, 0.3651, 0.1724], ["N", "4a", 0.1197, 0.3727, 0.5656], ["N", "4a", 0.1289, 0.8872, 0.6907], ["N", "4a", 0.1293, 0.1265, 0.9421], ["N", "4a", 0.2183, 0.526, 0.4113], ["N", "4a", 0.2254, 0.0956, 0.5553]], "relaxed_in": "r²SCAN", "starting_structure": "a measured one from the Crystallography Open Database"}, "values": {"electron_mass_mₑ": 0.4, "electron_masses_by_direction_mₑ": {"along b": 0.38, "along c": 0.41, "along a": 0.42}, "electron_density_of_states_mass_mₑ": 0.39, "effective_density_of_conduction_states_at_300_K_per_cm3": 6.1e+18, "conduction_bottom_at": "Γ", "distance_to_the_next_conduction_band_eV": 0.38, "hole_mass_mₑ": 12, "hole_masses_by_direction_mₑ": {"along a": 8.3, "along c": 14, "along b": 16}, "hole_density_of_states_mass_mₑ": 13, "effective_density_of_valence_states_at_300_K_per_cm3": 1.2e+21, "valence_top_at": "near k = (0.3, 0.26, 0.08)", "distance_to_the_next_valence_band_eV": 0.0}, "ground_state": {"method": "r²SCAN", "program": "dft", "energy_above_hull_meV_per_atom": 0, "magnetic_order": "none"}, "run_times": {"this_property": ["r²SCAN single point with band energies, 7 runs (72 atoms, 12 k-points): from 31 s (bands at 1 k-point) to 8.2 min (bands at 320 k-points) on 16 vCPUs, summing to 24 min.", "BoltzTraP2, band interpolation and Boltzmann transport (72 atoms, 22 bands, 319 irreducible k-points): 8 s on 4 vCPUs (AMD EPYC).", "Together these used 6.4 vCPU-hours."]}}